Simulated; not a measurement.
{"material": "amorphous SiO₂/largely crystalline HfO₂ with an oxide layer of 75% Gd and 25% V", "family": "dipole layers between amorphous silica and largely crystalline hafnia", "design": {"dopant": "V", "codopant": "Gd", "share": 75}, "added_cations_1e14_per_cm2": {"Gd": 5.44, "V": 1.81}, "method": "Learned potentials made this structure. NEP89 quenched the two films, and PET-MAD relaxed them, and then, with every mass set to 25 u, melted the middle of the stack at 5000 K, held it at 3200 K for 4.5 ps, cooled it to 1400 K in 9 ps and then to 100 K, and relaxed it. r²SCAN in VASP at 420 eV (PAW, Γ point, dipole correction) then relaxed it for up to 12 steps, towards 0.12 eV/Å. Atoms tagged 0 stayed where the potentials put them, and those tagged 2 moved as one body. A threshold shift is the vacuum step of a blank, which is the same stack with a layer of HfO₂, less this stack's. The learned potential is poor for open 4f shells, so it melted Y in place of Gd, and only the DFT relaxation tells the two apart. There Gd is trivalent, with its 4f electrons held in the core, so their levels are left out of the gap. Our DFT code has no PAW file of Eu, Gd or Yb with 4f in the core, so VASP calculated these cells. The undoped ones are our DFT code's.", "check_against_measurements": "This method missed its check: for six elements, differences between mean shifts were 0.32 V off, where 0.25 was allowed and predicting no change gives 0.44. That supports a large change's direction, and not its size. The other quantities are unchecked. Measured with Gd alone, in other stacks: about −0.35 V from a cap of unknown dose, though +0.11 V without the gate's silicon overlayer (Caraveo-Frescas et al., Applied Physics Letters, 2012). No measured shift was compared for V.", "limits": "There is no silicon channel, gate metal or fixed charge, and the layer was put at the interface by hand. The potentials have no explicit long-range electrostatics. PET-MAD's energies favour large dipoles more than r²SCAN's do, so it probably exaggerates differences between layers. The slab's free faces can set its gap. The melt's height is fixed by an assumed volume for each oxide, which the added thickness mostly repeats.", "note": "This is one small glass. Its step scatters from glass to glass by 0.6 to 1.2 V, depending on the layer, so only the mean of many is a prediction. A state's shares are of its weight inside VASP's PAW spheres, and another division would give other shares.", "zero_of_the_shifts": "The blank only adds HfO₂ to HfO₂, which should shift nothing, yet its vacuum step lies 0.26 ± 0.05 V from that of the stack with no layer, for an unknown cause. So the zero of these shifts is unsure by about that much, and those from the blank were mostly more negative than the measured ones.", "threshold_shift_of_all_cells_V": {"mean": -0.349, "standard_error": 0.066, "cells": 128, "mean_from_the_stack_with_no_layer": -0.084}, "r2SCAN": {"vacuum_step_hafnia_less_silica_eV": -0.712, "slab_gap_eV": 1.507, "highest_filled_state_shares": {"O": 0.97, "Si": 0.03, "Hf": 0.0, "Gd": 0.0, "V": 0.0}, "lowest_empty_state_shares": {"O": 0.15, "Si": 0.0, "Hf": 0.02, "Gd": 0.03, "V": 0.8}, "threshold_shift_V": -1.079, "largest_force_left_eV_per_angstrom": 0.201, "dopants": {"Gd": {"effective_coordination_number": 5.57, "oxygen_bond_angstrom": 2.296, "share_of_its_oxygens_on_Si": 0.32, "share_of_its_oxygens_on_Hf": 0.52}, "V": {"effective_coordination_number": 3.79, "oxygen_bond_angstrom": 1.746, "share_of_its_oxygens_on_Si": 0.11, "share_of_its_oxygens_on_Hf": 0.44}}, "Si_O_Si_bridges": 43, "oxygens_on_one_Si": 9, "O_O_bonds": 0}, "structure_from_the_learned_potentials": {"cell_angstrom": [10.5, 10.5, 30.0], "elements": "O O Si O Si O Si O O O O Si O Si O O Si O O O O O O Si O O O O Si O O O Si Si Si O O Si O O Si O Si O O Si Si O O Si O Si Si O Si Si O O O O O O O O O O O Si O O Si Si Hf O O Hf O Hf Hf O O O O O O Hf O Hf O O O O O Hf Hf O Hf Hf O O Hf Hf O O Hf Hf Hf O O Hf O Hf O O O O O O Hf Hf O O O Hf O Hf O O O O O O O O O O O O Hf O O O Hf Hf O Gd O O O V Gd O Gd Gd O O O O O Gd O Gd V O O O", "tags": "1110001100010010101011111100111101111010010011000101000010111001101101012222221122122222112122221221112112112121112222121212112111211111211211211111111111111111111111", "positions_angstrom": [[10.114, 8.329, 14.677], [1.19, 7.592, 12.681], [10.346, 7.142, 13.615], [10.055, 2.446, 9.269], [4.059, 4.326, 6.319], [10.076, 6.903, 8.11], [0.932, 8.351, 11.24], [6.749, 1.14, 12.676], [9.13, 8.247, 6.232], [6.52, 6.773, 8.074], [8.006, 0.011, 6.164], [2.259, 0.344, 11.916], [5.602, 4.932, 6.253], [1.937, 6.441, 6.011], [1.157, 7.331, 10.041], [5.473, 0.71, 6.901], [4.678, 6.491, 10.615], [7.048, 4.171, 8.306], [9.065, 6.951, 12.611], [9.766, 10.467, 8.017], [9.052, 0.684, 10.633], [5.378, 7.846, 9.971], [3.273, 1.204, 10.954], [3.538, 2.057, 9.602], [5.002, 2.745, 9.47], [9.933, 8.91, 11.288], [3.003, 5.303, 5.473], [2.064, 6.485, 7.636], [7.478, 10.345, 13.278], [6.685, 3.549, 13.813], [3.283, 5.911, 9.948], [1.08, 6.145, 16.876], [3.913, 1.186, 6.745], [8.546, 8.124, 11.602], [6.227, 3.83, 9.76], [1.904, 3.979, 15.628], [1.962, 9.532, 10.977], [9.46, 9.825, 6.527], [5.688, 5.244, 10.342], [7.665, 1.368, 8.358], [1.809, 9.397, 6.268], [8.004, 7.68, 10.148], [6.841, 5.403, 7.25], [6.835, 9.361, 8.277], [7.413, 9.039, 12.302], [0.475, 3.602, 9.96], [6.793, 7.977, 9.132], [0.389, 10.054, 5.743], [3.007, 0.001, 6.036], [1.452, 5.498, 15.403], [3.948, 2.685, 6.027], [2.55, 4.836, 9.005], [1.074, 7.456, 8.471], [0.328, 6.162, 5.706], [9.141, 1.09, 9.033], [9.542, 6.713, 6.584], [0.798, 1.098, 12.167], [3.537, 4.511, 7.799], [2.449, 3.29, 9.781], [4.348, 6.914, 12.121], [0.313, 4.028, 11.41], [3.166, 1.264, 8.191], [1.465, 8.93, 7.831], [8.926, 2.549, 12.568], [2.861, 10.23, 13.265], [2.218, 7.992, 5.506], [4.77, 8.331, 15.519], [7.286, 2.732, 12.579], [8.254, 5.712, 6.47], [0.921, 4.728, 8.842], [6.946, 0.243, 7.407], [9.668, 1.206, 12.083], [9.852, 8.797, 24.09], [2.848, 2.299, 22.521], [8.097, 4.703, 24.517], [8.101, 0.889, 23.001], [9.846, 2.302, 22.518], [4.599, 0.889, 23.005], [4.67, 5.063, 19.054], [8.164, 1.159, 20.849], [2.849, 7.547, 22.505], [1.1, 9.941, 24.522], [6.082, 9.468, 17.689], [8.103, 9.946, 24.522], [9.85, 5.02, 22.702], [6.351, 8.798, 24.094], [6.349, 10.274, 22.712], [1.102, 6.135, 22.985], [8.154, 4.596, 16.961], [6.354, 3.865, 18.791], [4.597, 9.945, 24.527], [9.63, 6.714, 18.823], [9.855, 7.548, 22.502], [2.851, 3.553, 24.103], [6.35, 3.556, 24.098], [8.098, 2.26, 24.474], [2.742, 2.503, 20.397], [9.848, 3.554, 24.1], [9.852, 10.274, 22.706], [8.127, 6.435, 20.873], [2.671, 2.625, 16.906], [4.671, 10.453, 19.146], [4.602, 2.258, 24.478], [4.576, 1.071, 20.882], [6.398, 7.618, 20.46], [1.1, 0.888, 23.0], [9.83, 2.488, 20.358], [1.379, 1.048, 16.904], [1.1, 7.499, 24.46], [9.905, 7.991, 20.394], [1.1, 4.697, 24.518], [8.036, 5.11, 19.108], [4.602, 5.392, 17.035], [1.343, 8.938, 20.342], [6.35, 5.021, 22.696], [8.103, 7.505, 24.456], [6.345, 2.3, 22.518], [2.852, 5.018, 22.704], [2.954, 7.787, 20.41], [8.101, 6.138, 22.983], [1.04, 6.532, 20.843], [4.602, 4.702, 24.518], [7.83, 8.924, 20.031], [2.85, 8.796, 24.092], [1.041, 1.149, 20.633], [8.1, 10.449, 18.647], [1.096, 2.254, 24.475], [4.63, 6.338, 20.863], [8.09, 3.716, 20.609], [2.626, 6.55, 14.91], [6.352, 7.551, 22.504], [4.773, 8.902, 20.437], [3.051, 1.158, 18.796], [3.173, 9.06, 18.48], [9.945, 9.619, 19.12], [1.078, 3.658, 20.612], [4.604, 7.504, 24.456], [6.347, 1.074, 18.99], [6.38, 2.511, 20.415], [2.85, 10.272, 22.709], [9.303, 1.603, 18.496], [2.781, 3.766, 18.591], [4.601, 6.137, 22.983], [1.38, 10.184, 18.573], [7.03, 3.202, 11.011], [3.305, 7.235, 16.935], [7.338, 7.554, 16.137], [6.362, 6.404, 18.895], [8.712, 9.803, 16.806], [6.36, 8.864, 16.052], [10.346, 0.104, 15.578], [0.913, 9.022, 16.972], [6.077, 3.814, 15.969], [1.021, 5.235, 19.061], [2.981, 6.424, 18.945], [4.532, 3.579, 20.513], [6.849, 9.942, 14.712], [0.166, 5.769, 14.419], [9.853, 2.397, 15.879], [9.69, 7.669, 16.788], [9.123, 0.189, 13.351], [3.45, 8.099, 13.559], [8.86, 2.891, 17.105], [9.764, 3.933, 18.717], [7.428, 2.142, 16.705], [4.45, 2.424, 16.32]]}, "structure_after_r2SCAN": {"cell_angstrom": [10.5, 10.5, 30.0], "elements": "O O Si O Si O Si O O O O Si O Si O O Si O O O O O O Si O O O O Si O O O Si Si Si O O Si O O Si O Si O O Si Si O O Si O Si Si O Si Si O O O O O O O O O O O Si O O Si Si Hf O O Hf O Hf Hf O O O O O O Hf O Hf O O O O O Hf Hf O Hf Hf O O Hf Hf O O Hf Hf Hf O O Hf O Hf O O O O O O Hf Hf O O O Hf O Hf O O O O O O O O O O O O Hf O O O Hf Hf O Gd O O O V Gd O Gd Gd O O O O O Gd O Gd V O O O", "tags": "1110001100010010101011111100111101111010010011000101000010111001101101012222221122122222112122221221112112112121112222121212112111211111211211211111111111111111111111", "positions_angstrom": [[10.14, 8.123, 14.485], [1.286, 7.469, 12.598], [10.431, 6.932, 13.447], [10.055, 2.446, 9.269], [4.059, 4.326, 6.319], [10.076, 6.903, 8.11], [1.031, 8.307, 11.218], [6.845, 1.039, 12.582], [9.13, 8.247, 6.232], [6.52, 6.773, 8.074], [8.006, 0.011, 6.164], [2.309, 0.328, 11.91], [5.602, 4.932, 6.253], [1.937, 6.441, 6.011], [1.233, 7.294, 10.019], [5.473, 0.71, 6.901], [4.74, 6.443, 10.617], [7.048, 4.171, 8.306], [9.177, 6.779, 12.405], [9.766, 10.467, 8.017], [9.069, 0.614, 10.595], [5.4, 7.825, 9.986], [3.326, 1.177, 10.946], [3.545, 2.052, 9.603], [4.999, 2.747, 9.443], [10.03, 8.861, 11.239], [3.003, 5.303, 5.473], [2.064, 6.485, 7.636], [7.578, 10.242, 13.183], [6.72, 3.496, 13.619], [3.342, 5.881, 9.949], [1.248, 5.897, 16.655], [3.913, 1.186, 6.745], [8.652, 8.03, 11.503], [6.252, 3.794, 9.732], [2.089, 3.758, 15.402], [2.096, 9.468, 11.005], [9.46, 9.825, 6.527], [5.755, 5.202, 10.355], [7.665, 1.368, 8.358], [1.809, 9.397, 6.268], [8.066, 7.653, 10.052], [6.841, 5.403, 7.25], [6.835, 9.361, 8.277], [7.522, 8.935, 12.218], [0.477, 3.606, 9.96], [6.793, 7.977, 9.132], [0.389, 10.054, 5.743], [3.007, 0.001, 6.036], [1.606, 5.27, 15.172], [3.948, 2.685, 6.027], [2.566, 4.828, 9.018], [1.074, 7.456, 8.471], [0.328, 6.162, 5.706], [9.141, 1.09, 9.033], [9.542, 6.713, 6.584], [0.844, 1.075, 12.019], [3.537, 4.511, 7.799], [2.45, 3.277, 9.79], [4.466, 6.821, 12.137], [0.321, 4.07, 11.399], [3.166, 1.264, 8.191], [1.465, 8.93, 7.831], [8.993, 2.488, 12.496], [2.803, 10.25, 13.315], [2.218, 7.992, 5.506], [4.96, 8.203, 15.366], [7.358, 2.635, 12.451], [8.254, 5.712, 6.47], [0.938, 4.717, 8.831], [6.946, 0.243, 7.407], [9.726, 1.145, 12.019], [10.039, 8.46, 23.783], [3.035, 1.963, 22.214], [8.284, 4.367, 24.209], [8.288, 0.552, 22.694], [10.033, 1.965, 22.211], [4.786, 0.552, 22.697], [4.845, 4.763, 18.815], [8.369, 0.799, 20.537], [3.036, 7.21, 22.197], [1.287, 9.604, 24.215], [6.269, 9.059, 17.616], [8.29, 9.609, 24.215], [10.037, 4.683, 22.395], [6.538, 8.461, 23.787], [6.536, 9.937, 22.405], [1.289, 5.798, 22.677], [8.36, 4.352, 16.757], [6.52, 3.559, 18.525], [4.784, 9.608, 24.22], [9.801, 6.366, 18.614], [10.042, 7.211, 22.195], [3.038, 3.216, 23.795], [6.536, 3.219, 23.79], [8.285, 1.923, 24.166], [2.94, 2.179, 20.099], [10.035, 3.217, 23.793], [10.038, 9.937, 22.399], [8.267, 6.077, 20.598], [2.848, 2.342, 16.637], [4.846, 10.141, 18.888], [4.788, 1.921, 24.171], [4.75, 0.752, 20.597], [6.579, 7.309, 20.17], [1.287, 0.552, 22.693], [10.014, 2.15, 20.063], [1.55, 0.787, 16.692], [1.287, 7.162, 24.153], [10.104, 7.676, 20.133], [1.287, 4.361, 24.211], [8.208, 4.794, 18.873], [4.764, 5.112, 16.812], [1.51, 8.608, 20.071], [6.537, 4.684, 22.389], [8.29, 7.168, 24.148], [6.532, 1.963, 22.21], [3.039, 4.681, 22.397], [3.14, 7.5, 20.146], [8.288, 5.801, 22.675], [1.238, 6.217, 20.577], [4.788, 4.365, 24.211], [8.063, 8.585, 19.857], [3.037, 8.459, 23.785], [1.224, 0.796, 20.261], [8.269, 10.134, 18.505], [1.283, 1.918, 24.168], [4.833, 6.021, 20.581], [8.263, 3.355, 20.331], [2.753, 6.353, 14.685], [6.539, 7.214, 22.196], [4.958, 8.582, 20.17], [3.267, 0.871, 18.502], [3.325, 8.786, 18.258], [10.124, 9.262, 18.819], [1.264, 3.292, 20.341], [4.791, 7.168, 24.148], [6.52, 0.774, 18.724], [6.542, 2.208, 20.127], [3.037, 9.936, 22.401], [9.492, 1.261, 18.195], [2.989, 3.458, 18.328], [4.788, 5.8, 22.676], [1.557, 9.911, 18.333], [7.109, 3.088, 10.89], [3.512, 6.98, 16.707], [7.486, 7.251, 15.84], [6.551, 6.085, 18.622], [8.726, 9.481, 16.617], [6.598, 8.639, 15.91], [10.444, -0.139, 15.412], [1.059, 8.781, 16.712], [6.227, 3.585, 15.772], [1.21, 4.915, 18.791], [3.186, 6.127, 18.711], [4.71, 3.262, 20.245], [6.975, 9.817, 14.608], [0.281, 5.56, 14.234], [10.091, 2.22, 15.632], [9.811, 7.386, 16.602], [9.214, 0.107, 13.259], [3.526, 8.071, 13.487], [9.052, 2.634, 16.862], [9.927, 3.592, 18.482], [7.623, 1.877, 16.406], [4.612, 2.126, 16.062]]}, "run_times": ["melt and quench of 2 cells with the learned potential PET-MAD, 64 runs (166 atoms): 2,123 to 7,068 s each on 4 vCPUs (AMD EPYC, Intel Xeon).", "r²SCAN relaxation in VASP, 128 runs (166 atoms): 1,186 to 7,533 s each on 16 vCPUs (AMD EPYC, Intel Xeon).", "HSE06 single point in VASP, 4 runs (166 atoms): 1,596 to 2,105 s each on 16 vCPUs (AMD EPYC)."]}